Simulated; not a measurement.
{"formula": "SrY2S3", "space_group": "P-3m1", "property": "band gap", "method": {"name": "HSE06, without phonons or spin–orbit coupling", "program": "dft", "known_error": "In our tests HSE06 closed several narrow gaps, of up to 0.3 eV, and an optical one of 0.75 eV. A zero can also be false where the real crystal has a lower symmetry."}, "notes": ["The calculation keeps the crystal's symmetry, so it could miss a gap that needs orbitals or charges to order, or atoms to pair."], "values": {"band_gap_eV": 0.0}, "structure": {"cell": {"a": 4.006, "c": 9.888}, "sites": [["Sr", "1a", 0, 0, 0], ["Y", "2d", "1/3", "2/3", 0.3499], ["S", "1b", 0, 0, 0.5], ["S", "2d", "1/3", "2/3", 0.8152]], "relaxed_in": "r²SCAN", "starting_structure": "a calculated one from the Open Quantum Materials Database"}, "ground_state": {"method": "r²SCAN", "program": "dft", "energy_above_hull_meV_per_atom": 14, "band_gap_eV": 0.0, "magnetic_order": "none"}, "run_times": {"this_property": ["HSE06 single point with band energies (6 atoms, 144 k-points, bands at 7 k-points): 16 s on 16 vCPUs (AMD EPYC)."]}}